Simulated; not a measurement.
{"material": "amorphous SiO₂/largely crystalline HfO₂ with an oxide layer of 50% Ce and 50% Zr", "family": "dipole layers between amorphous silica and largely crystalline hafnia", "design": {"dopant": "Ce", "codopant": "Zr", "share": 50}, "added_cations_1e14_per_cm2": {"Ce": 3.63, "Zr": 3.63}, "method": "Learned potentials made this structure. NEP89 quenched the two films, and PET-MAD relaxed them, and then, with every mass set to 25 u, melted the middle of the stack at 5000 K, held it at 3200 K for 4.5 ps, cooled it to 1400 K in 9 ps and then to 100 K, and relaxed it. r²SCAN at 500 eV (PAW, Γ point, dipole correction) then relaxed it for up to 12 steps, towards 0.12 eV/Å. Atoms tagged 0 stayed where the potentials put them, and those tagged 2 moved as one body. The undoped stacks' and crystalline oxides' values were calculated beforehand in the DFT code, with the same PAW files. A threshold shift is the vacuum step of a blank, which is the same stack with a layer of HfO₂, less this stack's.", "check_against_measurements": "This method missed its check: for six elements, differences between mean shifts were 0.32 V off, where 0.25 was allowed and predicting no change gives 0.44. That supports a large change's direction, and not its size. The other quantities are unchecked. No measured shift was compared for Ce. No measured shift was compared for Zr.", "limits": "There is no silicon channel, gate metal or fixed charge, and the layer was put at the interface by hand. The potentials have no explicit long-range electrostatics. PET-MAD's energies favour large dipoles more than r²SCAN's do, so it probably exaggerates differences between layers. The slab's free faces can set its gap. The melt's height is fixed by an assumed volume for each oxide, which the added thickness mostly repeats.", "note": "This is one small glass. Its step scatters from glass to glass by 0.6 to 1.2 V, depending on the layer, so only the mean of many is a prediction. A state's shares are as the DFT code divides it among the atoms, and another division would give other shares.", "zero_of_the_shifts": "The blank only adds HfO₂ to HfO₂, which should shift nothing, yet its vacuum step lies 0.26 ± 0.05 V from that of the stack with no layer, for an unknown cause. So the zero of these shifts is unsure by about that much, and those from the blank were mostly more negative than the measured ones.", "threshold_shift_of_all_cells_V": {"mean": -0.404, "standard_error": 0.06, "cells": 124, "mean_from_the_stack_with_no_layer": -0.144}, "r2SCAN": {"vacuum_step_hafnia_less_silica_eV": -0.828, "slab_gap_eV": 1.712, "highest_filled_state_shares": {"O": 0.96, "Si": 0.01, "Hf": 0.01, "Zr": 0.01, "Ce": 0.01}, "lowest_empty_state_shares": {"O": 0.04, "Si": 0.0, "Hf": 0.0, "Zr": 0.0, "Ce": 0.96}, "threshold_shift_V": -0.141, "largest_force_left_eV_per_angstrom": 0.085, "dopants": {"Ce": {"effective_coordination_number": 5.2, "oxygen_bond_angstrom": 2.228, "share_of_its_oxygens_on_Si": 0.41, "share_of_its_oxygens_on_Hf": 0.41}, "Zr": {"effective_coordination_number": 5.75, "oxygen_bond_angstrom": 2.092, "share_of_its_oxygens_on_Si": 0.16, "share_of_its_oxygens_on_Hf": 0.79}}, "Si_O_Si_bridges": 43, "oxygens_on_one_Si": 11, "O_O_bonds": 0}, "structure_from_the_learned_potentials": {"cell_angstrom": [10.5, 10.5, 30.0], "elements": "O O O Si O O Si O O Si Si Si O O Si Si O Si O Si O Si Si Si O O Si O Si O O O Si Si O O Si O O Si O O Si O O O O O O O O O O Si O Si Si O O Si O O O O O O O O Si O O O O Hf Hf O O O O O O O O Hf Hf O O Hf O O O Hf O O O O Hf Hf O O O O Hf O Hf O O O Hf O Hf Hf O O O O O Hf Hf Hf O O O Hf Hf O O Hf O Hf O O O Hf O Hf O O O O Hf O Hf O Zr O Zr Zr O O O O O O O Ce O O O O O Ce O Ce O Ce O Zr", "tags": "011011110011110001000010000011011101011110111101000011001110011110001010212112212221211212111111112222111222212212111221122122111222221121122211111111111111111111111111", "positions_angstrom": [[9.99, 1.163, 5.606], [7.18, 1.101, 11.579], [5.564, 10.11, 17.483], [6.334, 0.602, 7.396], [10.175, 8.549, 9.59], [6.951, 6.409, 12.606], [9.319, 3.486, 13.593], [0.489, 3.333, 14.45], [8.33, 4.993, 8.099], [7.31, 4.896, 9.363], [9.477, 2.374, 9.235], [6.001, 9.298, 9.611], [9.198, 7.536, 11.766], [6.577, 4.485, 10.824], [10.016, 8.405, 7.987], [2.273, 7.023, 7.216], [2.165, 5.665, 6.318], [7.68, 7.17, 11.324], [5.89, 4.426, 8.682], [10.462, 2.546, 6.395], [2.137, 4.033, 8.388], [7.879, 7.685, 6.173], [5.084, 3.974, 11.05], [8.198, 4.75, 6.482], [9.816, 9.944, 7.486], [5.176, 10.099, 6.844], [4.969, 8.501, 7.066], [7.59, 0.715, 6.378], [5.545, 0.983, 11.482], [7.792, 6.318, 9.972], [8.616, 7.689, 7.61], [4.925, 2.385, 10.901], [1.006, 4.874, 12.137], [10.137, 8.773, 11.224], [2.608, 6.528, 8.741], [8.871, 3.858, 15.196], [9.007, 10.452, 6.161], [1.643, 6.038, 13.081], [3.796, 4.795, 10.448], [8.803, 1.026, 11.788], [3.108, 3.868, 14.553], [3.49, 7.952, 6.622], [6.671, 4.884, 13.228], [1.148, 8.995, 11.732], [8.224, 3.231, 9.53], [8.016, 9.025, 17.147], [8.546, 9.016, 5.409], [1.902, 3.494, 12.312], [6.987, 0.029, 8.761], [0.841, 7.789, 7.265], [8.214, 6.169, 5.639], [1.482, 3.083, 6.035], [6.847, 8.486, 10.729], [5.702, 0.794, 16.393], [6.249, 7.796, 6.328], [5.566, 3.624, 7.283], [2.465, 5.136, 9.558], [9.233, 9.991, 11.836], [9.767, 1.421, 10.441], [2.477, 4.132, 6.803], [10.492, 2.224, 7.978], [9.363, 1.91, 13.012], [5.031, 10.331, 10.392], [2.147, 1.312, 13.951], [5.132, 4.425, 12.66], [5.664, 2.043, 7.596], [4.088, 3.887, 6.655], [4.992, 8.235, 8.655], [1.97, 2.912, 13.844], [6.736, 4.058, 6.235], [1.195, 5.233, 10.552], [9.41, 3.754, 6.052], [3.56, 0.39, 22.577], [9.21, 0.346, 20.428], [2.147, 5.647, 23.062], [2.395, 2.164, 20.992], [2.675, 9.151, 20.834], [8.768, 2.148, 24.541], [8.77, 9.144, 24.543], [7.142, 0.691, 15.664], [1.032, 0.397, 22.777], [6.283, 3.898, 22.777], [0.71, 9.148, 24.589], [6.393, 5.755, 19.145], [10.064, 0.396, 24.169], [1.959, 2.68, 16.716], [2.533, 0.182, 18.706], [2.148, 9.147, 23.062], [10.041, 2.13, 20.519], [8.769, 5.648, 24.544], [10.353, 9.061, 20.71], [9.024, 3.812, 20.362], [7.544, 2.115, 20.954], [7.604, 5.705, 20.915], [10.22, 4.066, 18.534], [8.554, 2.49, 17.228], [3.638, 7.226, 20.456], [7.109, 3.959, 16.471], [8.811, 7.391, 22.584], [3.518, 9.144, 24.535], [8.812, 0.392, 22.586], [0.709, 2.148, 24.59], [1.207, 9.144, 19.082], [7.282, 3.848, 19.1], [1.473, 7.461, 15.717], [6.284, 0.399, 22.776], [3.558, 3.894, 22.579], [1.03, 3.897, 22.774], [4.811, 7.397, 24.164], [2.642, 4.369, 18.746], [7.4, 9.148, 23.069], [2.146, 2.148, 23.061], [7.724, 9.144, 20.845], [5.957, 2.147, 24.59], [4.602, 2.428, 19.833], [10.025, 7.394, 15.461], [10.169, 10.438, 18.596], [4.811, 0.396, 24.162], [10.064, 3.896, 24.168], [3.548, 0.567, 20.381], [5.39, 4.927, 17.507], [1.033, 7.396, 22.776], [6.285, 7.398, 22.778], [3.436, 3.887, 20.504], [4.811, 3.896, 24.163], [5.958, 5.646, 24.591], [1.227, 5.592, 16.846], [6.564, 9.194, 18.946], [3.335, 6.498, 15.512], [7.398, 2.148, 23.068], [3.516, 2.145, 24.532], [3.518, 5.648, 24.534], [0.711, 5.646, 24.588], [10.064, 7.396, 24.168], [4.006, 7.949, 12.563], [9.051, 7.393, 20.523], [3.56, 7.392, 22.577], [5.449, 0.074, 20.044], [10.126, 5.599, 20.579], [8.809, 3.895, 22.586], [7.399, 5.648, 23.07], [5.958, 9.149, 24.59], [6.426, 1.974, 19.276], [4.824, 5.417, 20.401], [10.424, 3.209, 16.575], [9.976, 4.557, 12.492], [1.006, 5.61, 19.004], [8.785, 0.469, 16.942], [2.315, 7.33, 18.993], [2.292, 5.644, 20.947], [7.754, 3.753, 13.027], [7.688, 7.371, 18.99], [6.296, 4.931, 14.824], [7.77, 0.485, 18.875], [5.857, 2.287, 17.194], [3.758, 6.166, 13.46], [4.256, 0.839, 15.678], [2.246, 9.044, 14.612], [10.49, 1.134, 16.121], [7.897, 5.6, 17.217], [1.411, 8.912, 17.036], [2.219, 0.49, 16.203], [10.252, 7.377, 18.653], [3.366, 4.466, 16.651], [4.741, 0.534, 12.787], [2.912, 9.823, 12.744], [5.22, 7.682, 19.31], [8.932, 7.293, 17.082]]}, "structure_after_r2SCAN": {"cell_angstrom": [10.5, 10.5, 30.0], "elements": "O O O Si O O Si O O Si Si Si O O Si Si O Si O Si O Si Si Si O O Si O Si O O O Si Si O O Si O O Si O O Si O O O O O O O O O O Si O Si Si O O Si O O O O O O O O Si O O O O Hf Hf O O O O O O O O Hf Hf O O Hf O O O Hf O O O O Hf Hf O O O O Hf O Hf O O O Hf O Hf Hf O O O O O Hf Hf Hf O O O Hf Hf O O Hf O Hf O O O Hf O Hf O O O O Hf O Hf O Zr O Zr Zr O O O O O O O Ce O O O O O Ce O Ce O Ce O Zr", "tags": "011011110011110001000010000011011101011110111101000011001110011110001010212112212221211212111111112222111222212212111221122122111222221121122211111111111111111111111111", "positions_angstrom": [[9.99, 1.163, 5.606], [7.118, 1.118, 11.527], [5.267, 10.099, 17.415], [6.334, 0.602, 7.396], [10.156, 8.545, 9.591], [6.886, 6.423, 12.592], [9.192, 3.502, 13.564], [0.333, 3.344, 14.436], [8.33, 4.993, 8.099], [7.31, 4.896, 9.363], [9.483, 2.406, 9.243], [5.997, 9.303, 9.603], [9.166, 7.543, 11.78], [6.529, 4.507, 10.825], [10.016, 8.405, 7.987], [2.273, 7.023, 7.216], [2.165, 5.665, 6.318], [7.652, 7.173, 11.325], [5.89, 4.426, 8.682], [10.462, 2.546, 6.395], [2.137, 4.033, 8.388], [7.879, 7.685, 6.173], [5.028, 3.992, 11.004], [8.198, 4.75, 6.482], [9.816, 9.944, 7.486], [5.176, 10.099, 6.844], [4.969, 8.501, 7.066], [7.59, 0.715, 6.378], [5.485, 1.013, 11.424], [7.79, 6.314, 9.98], [8.616, 7.689, 7.61], [4.877, 2.407, 10.81], [0.882, 4.883, 12.093], [10.084, 8.787, 11.221], [2.608, 6.528, 8.741], [8.704, 3.871, 15.164], [9.007, 10.452, 6.161], [1.545, 6.033, 13.032], [3.73, 4.814, 10.441], [8.732, 1.034, 11.761], [2.97, 3.818, 14.518], [3.49, 7.952, 6.622], [6.564, 4.894, 13.173], [1.087, 9.03, 11.736], [8.241, 3.273, 9.568], [7.73, 8.998, 17.072], [8.546, 9.016, 5.409], [1.741, 3.483, 12.279], [6.987, 0.029, 8.761], [0.841, 7.789, 7.265], [8.214, 6.169, 5.639], [1.482, 3.083, 6.035], [6.819, 8.485, 10.729], [5.419, 0.758, 16.293], [6.249, 7.796, 6.328], [5.566, 3.624, 7.283], [2.409, 5.143, 9.549], [9.153, 9.996, 11.816], [9.727, 1.419, 10.433], [2.477, 4.132, 6.803], [10.492, 2.224, 7.978], [9.265, 1.925, 12.988], [5.009, 10.339, 10.351], [1.94, 1.298, 13.889], [5.029, 4.433, 12.612], [5.664, 2.043, 7.596], [4.088, 3.887, 6.655], [4.992, 8.235, 8.655], [1.803, 2.903, 13.811], [6.736, 4.058, 6.235], [1.109, 5.228, 10.509], [9.41, 3.754, 6.052], [3.251, 0.348, 22.499], [8.892, 0.304, 20.351], [1.839, 5.605, 22.984], [2.095, 2.114, 20.916], [2.361, 9.105, 20.753], [8.46, 2.106, 24.463], [8.462, 9.102, 24.464], [6.868, 0.651, 15.583], [0.724, 0.356, 22.698], [5.975, 3.857, 22.699], [0.402, 9.106, 24.51], [6.098, 5.728, 19.073], [9.755, 0.355, 24.091], [1.715, 2.615, 16.673], [2.233, 0.127, 18.623], [1.84, 9.105, 22.984], [9.707, 2.095, 20.447], [8.46, 5.607, 24.466], [10.042, 9.014, 20.647], [8.702, 3.77, 20.281], [7.205, 2.096, 20.87], [7.283, 5.66, 20.828], [9.922, 4.033, 18.464], [8.292, 2.457, 17.139], [3.335, 7.179, 20.378], [6.872, 3.932, 16.407], [8.503, 7.35, 22.506], [3.21, 9.103, 24.457], [8.503, 0.351, 22.508], [0.401, 2.106, 24.512], [0.898, 9.092, 19.023], [6.978, 3.802, 18.991], [1.223, 7.431, 15.651], [5.976, 0.358, 22.698], [3.25, 3.852, 22.5], [0.722, 3.855, 22.696], [4.503, 7.355, 24.085], [2.301, 4.296, 18.693], [7.091, 9.106, 22.991], [1.838, 2.106, 22.983], [7.414, 9.115, 20.76], [5.649, 2.106, 24.512], [4.258, 2.38, 19.681], [9.781, 7.356, 15.409], [9.876, 10.403, 18.533], [4.503, 0.354, 24.084], [9.755, 3.855, 24.09], [3.245, 0.525, 20.302], [5.113, 4.888, 17.423], [0.725, 7.354, 22.698], [5.976, 7.357, 22.7], [3.13, 3.834, 20.429], [4.503, 3.855, 24.085], [5.65, 5.605, 24.513], [0.97, 5.551, 16.79], [6.26, 9.161, 18.866], [3.097, 6.46, 15.507], [7.09, 2.106, 22.99], [3.208, 2.103, 24.454], [3.21, 5.606, 24.455], [0.403, 5.604, 24.51], [9.755, 7.354, 24.09], [3.924, 7.984, 12.708], [8.743, 7.36, 20.446], [3.252, 7.351, 22.499], [5.15, 0.047, 19.974], [9.807, 5.562, 20.513], [8.5, 3.854, 22.508], [7.09, 5.606, 22.992], [5.65, 9.108, 24.512], [6.103, 1.93, 19.189], [4.505, 5.368, 20.288], [10.178, 3.172, 16.535], [9.85, 4.58, 12.463], [0.698, 5.575, 18.96], [8.499, 0.44, 16.861], [2.026, 7.273, 18.914], [1.979, 5.598, 20.868], [7.627, 3.74, 13.003], [7.391, 7.344, 18.905], [6.13, 4.953, 14.76], [7.47, 0.458, 18.787], [5.576, 2.254, 17.089], [3.662, 6.16, 13.478], [3.984, 0.76, 15.554], [2.006, 9.036, 14.615], [10.23, 1.085, 16.06], [7.621, 5.572, 17.168], [1.103, 8.86, 16.983], [1.935, 0.442, 16.201], [9.95, 7.34, 18.59], [3.081, 4.446, 16.636], [4.652, 0.604, 12.724], [2.82, 9.876, 12.813], [4.921, 7.648, 19.247], [8.637, 7.268, 16.995]]}, "run_times": ["melt and quench of 2 cells with the learned potential PET-MAD, 64 runs (168 atoms): 3,961 to 6,236 s each on 4 vCPUs (AMD EPYC, Intel Xeon).", "r²SCAN relaxation, 126 runs (168 atoms): 419 to 7,261 s each on 16 vCPUs (AMD EPYC, Intel Xeon).", "HSE06 single point, 4 runs (168 atoms): 572 to 2,660 s each on 16 vCPUs (AMD EPYC, Intel Xeon).", "r²SCAN relaxation, with no result as it passed its time limit: 21,604 s on 16 vCPUs (AMD EPYC)."]}